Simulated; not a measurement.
{"formula": "Sr5In4Ga", "space_group": "P4/mmm", "property": "orbital make-up of the electronic states", "method": {"name": "r²SCAN, with Löwdin's projections of the states", "program": "our DFT code", "known_error": "In our tests on 61 crystals, our DFT code and VASP agreed within 0.05 eV on a centre and 1 point on a share nine times in ten, but another choice of orbitals often changes a share by 10 to 60% of itself, and typically moves a centre by 0.1 eV, or by 0.3 for an early metal's d and 0.7 for a metal's p."}, "notes": ["Our DFT code projects the states on free atoms' orbitals, made orthogonal by Löwdin's method, and our own script averages over energy, so counts and shares are approximate.", "A shell's centre is the mean energy of the middle 80% of its filled states, over all its element's atoms, and its marks are the means around their 10% and 90% points. Its count includes its share of the bonds, so a formally empty shell has one too.", "Energies are from the Fermi level, and states are counted down to −17 eV. A shell may have gaps between its marks, so its centre is a mean and needn't be a level. Weight in a distant band can pull a mark far out, and the centre too.", "Densities of states are of both spins, and are converged to about 5%, except beside narrow peaks and in dips. Those at the Fermi level are averaged over about 0.1 eV, so beside a steep edge they take in its tail.", "The rest of the states lies in shells that aren't named, such as most elements' outer s, or in no orbital, as between the atoms. Most metals' empty p shells aren't projected on, so their neighbours' counts and shares take in part of that weight.", "The empty d shell of Sr is projected on for the shares, and not for the counts.", "The d shell of Sr is wide enough to take in part of the neighbours' states, so its weight at the Fermi level can be too high.", "These states are calculated without spin–orbit coupling, which would split In 5p."], "structure": {"cell": {"a": 4.01, "c": 20.227}, "sites": [["Sr", "1a", 0, 0, 0], ["Sr", "2g", 0, 0, 0.2038], ["Sr", "2g", 0, 0, 0.4075], ["In", "2h", 0.5, 0.5, 0.1018], ["In", "2h", 0.5, 0.5, 0.3054], ["Ga", "1d", 0.5, 0.5, 0.5]], "relaxed_in": "r²SCAN", "starting_structure": "a calculated one from the Alexandria database"}, "values": {"filled_shells": {"In 5s": {"electrons_per_atom": 1.6, "centre_eV": -5.17, "lower_mark_eV": -6.2, "upper_mark_eV": -3.0}, "In 5p": {"electrons_per_atom": 2.6, "centre_eV": -1.22, "lower_mark_eV": -3.4, "upper_mark_eV": -0.3}, "Ga 4s": {"electrons_per_atom": 1.7, "centre_eV": -5.68, "lower_mark_eV": -6.5, "upper_mark_eV": -3.7}, "Ga 4p": {"electrons_per_atom": 2.6, "centre_eV": -1.11, "lower_mark_eV": -2.8, "upper_mark_eV": -0.3}}, "states_at_the_fermi_level_per_eV_per_atom": 0.51, "mean_states_per_eV_per_atom_in_ranges_from_the_fermi_level": {"−1.5 to 0 eV": 0.75, "−0.3 to 0 eV": 0.54, "0 to 0.3 eV": 0.5, "0 to 1.5 eV": 0.51}, "shares_at_the_fermi_level_percent": {"In 5p": 44, "Sr 4d": 36, "Ga 4p": 12, "In 5s": 3, "Ga 4s": 1, "the rest": 4}, "states_at_the_fermi_level_per_eV_per_atom_of_its_element": {"Sr 4d": 0.36, "In 5s": 0.043, "In 5p": 0.56, "Ga 4s": 0.039, "Ga 4p": 0.62}}, "ground_state": {"method": "r²SCAN", "program": "our DFT code", "energy_above_hull_meV_per_atom": 45, "magnetic_order": "none"}, "notes_on_the_results": {"notes": ["Within 1.5 eV of the Fermi level the density of states, per eV and atom and averaged over about 0.1 eV, is highest (1.10) at −1.30 eV. It stays above half of that from −1.58 to −0.33 eV, which reaches beyond those 1.5 eV. Within 1.5 eV of the Fermi level it is lowest (0.48) at +0.50 eV."]}, "run_times": {"this_property": ["Our DFT code, r²SCAN single point with density of states, 2 runs (10 atoms, 243 k-points, 1,024-point k-mesh for the density of states): 25 to 29 s each on 16 vCPUs (AMD EPYC).", "Of these, the runs added for the analysis of the shells (methods run: r²SCAN) used 7.7 vCPU-minutes.", "Of these, the runs added for the analysis of the Fermi level (methods run: r²SCAN) used 6.7 vCPU-minutes.", "A calculation may also rest on runs that weren't added for it."]}}